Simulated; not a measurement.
{"series": "X• + H₂ → X–H + H (X is the site's own atom), at the dangling bond that H166 leaves in a stack of Al₂O₃ on Al₀.₂₅Ga₀.₇₅N(0001), and in stacks of the same bonding, by the channel's share of Al", "what_changes": "the channel's share of Al", "about": "These values are gathered from the members' own records, and the series may have further members that aren't given here. A pair of members is compared in the methods that have both. The methods disagree on it if two put it in opposite orders, each by more than any stated margin, and it's otherwise too close to tell if one is within that margin. Signs are counted likewise. A percentage is null where the mean size is within the margin. Agreement between methods doesn't show that they're right.", "quantities": [{"quantity": "the barrier from the start, in eV", "methods_and_checks": [{"for": ["0%: a dangling bond on N, backed by three Ga, with GaN"], "about": "Plane-wave PAW DFT, with waves that fade out about a cutoff of 510 eV and end at 561, the one k-point (¼, ¼, ¼) and 0.01 eV of Gaussian smearing. A learned potential proposed each route, and r²SCAN and HSE06 each relaxed its ends and its elastic band, unless a member's note says otherwise. The other hybrids are single points on HSE06's path, and the other functionals on r²SCAN's. Each member has its own lowest route, so the partner atoms can differ, as well as what the series changes. A route has a start and an end. Each is this route's own local minimum, with the reactants or the products side by side, and their lowest form can lie well under it. A site alone was relaxed once from the clean stack's structure, with no search for lower forms. Against 10 measured activation energies of H₂'s reaction with dangling bonds and of the H's loss, with zero-point terms, HSE06 was 0.35 eV off on average (16% of their size). That missed our marks, but beat predicting no change between like cases. The others' mean misses were: HISS 0.36 eV (17%), r²SCAN 0.39 eV (18%). At the Si and Ge of a channel, its barriers counted from H₂ in the gas were on average 0.33 eV too low (21%), and its energies to free an H atom 0.48 eV too high (18%). Some of the measured barriers count from H₂ dissolved in the oxide, which could move that first error by 0.1 eV (6%) either way. Those are all in Si, SiGe, SiC or SiO₂, and no other material's, passivant's or step's energy was checked. On Al₂O₃ on GaN(0001): The disorder of so small a cell leaves a built-in field of about 0.9 V/nm in the film, in HSE06, which shifts its levels with depth. The Al₂O₃ has partly ordered, following the crystal, with its O in five planes, so it is no true glass, though its band edges are taken as the glass's."}, {"for": ["25%: a dangling bond on N, backed by three Ga, with Al₀.₂₅Ga₀.₇₅N"], "about": "Plane-wave PAW DFT, with waves that fade out about a cutoff of 510 eV and end at 561, the one k-point (¼, ¼, ¼) and 0.01 eV of Gaussian smearing. A learned potential proposed each route, and r²SCAN and HSE06 each relaxed its ends and its elastic band, unless a member's note says otherwise. The other hybrids are single points on HSE06's path, and the other functionals on r²SCAN's. Each member has its own lowest route, so the partner atoms can differ, as well as what the series changes. A route has a start and an end. Each is this route's own local minimum, with the reactants or the products side by side, and their lowest form can lie well under it. A site alone was relaxed once from the clean stack's structure, with no search for lower forms. Against 10 measured activation energies of H₂'s reaction with dangling bonds and of the H's loss, with zero-point terms, HSE06 was 0.35 eV off on average (16% of their size). That missed our marks, but beat predicting no change between like cases. The others' mean misses were: HISS 0.36 eV (17%), r²SCAN 0.39 eV (18%). At the Si and Ge of a channel, its barriers counted from H₂ in the gas were on average 0.33 eV too low (21%), and its energies to free an H atom 0.48 eV too high (18%). Some of the measured barriers count from H₂ dissolved in the oxide, which could move that first error by 0.1 eV (6%) either way. Those are all in Si, SiGe, SiC or SiO₂, and no other material's, passivant's or step's energy was checked. On Al₂O₃ on Al₀.₂₅Ga₀.₇₅N(0001): The disorder of so small a cell leaves a built-in field of about 0.6 V/nm in the film, in HSE06, which shifts its levels with depth. The Al₂O₃ has partly ordered, following the crystal, with its O in five planes, so it is no true glass, though its band edges are taken as the glass's."}], "members": [{"member": "0%: a dangling bond on N, backed by three Ga, with GaN", "note": "In HSE06 and r²SCAN the start lies under 0.03 eV below the top, and so is hardly a minimum. In r²SCAN the top is that of the reactants' approach, and H286–H287 breaks between later images, so no rates are given. ", "HSE06": 0.0, "HISS": 0.02, "LC-ωPBE": 0.03, "r²SCAN": 0.0, "r²SCAN+rVV10": 0.0, "RPBE": 0.0}, {"member": "25%: a dangling bond on N, backed by three Ga, with Al₀.₂₅Ga₀.₇₅N", "note": "In HSE06 and r²SCAN the program warned that the band's barrier is doubtful. In HSE06 and r²SCAN no point of the path is higher than its start, which stands for the top. In r²SCAN the start reacted as it relaxed, so it was relaxed again with N1–H286 held apart, at about a learned potential's distance. It is no minimum, and energies that count from it depend on that distance.", "HSE06": 0.0, "HISS": 0.0, "LC-ωPBE": 0.0, "r²SCAN": 0.0, "r²SCAN+rVV10": 0.0, "RPBE": 0.0}], "agreement": {"margin": 0.05, "all methods": {"on_each_member's_sign": {"agree": 0, "disagree": 0, "too_close_to_tell": 2}, "on_each_pair's_order": {"agree": 0, "disagree": 0, "too_close_to_tell": 1}}, "HISS against HSE06": {"on_each_member's_sign": {"agree": 0, "disagree": 0, "too_close_to_tell": 2}, "on_each_pair's_order": {"agree": 0, "disagree": 0, "too_close_to_tell": 1}, "mean_difference": 0.01, "mean_absolute_difference_as_percent_of_the_mean_size": null, "mean_absolute_difference_in_changes_between_members_as_percent_of_their_mean_size": null}, "LC-ωPBE against HSE06": {"on_each_member's_sign": {"agree": 0, "disagree": 0, "too_close_to_tell": 2}, "on_each_pair's_order": {"agree": 0, "disagree": 0, "too_close_to_tell": 1}, "mean_difference": 0.015, "mean_absolute_difference_as_percent_of_the_mean_size": null, "mean_absolute_difference_in_changes_between_members_as_percent_of_their_mean_size": null}, "r²SCAN against HSE06": {"on_each_member's_sign": {"agree": 0, "disagree": 0, "too_close_to_tell": 2}, "on_each_pair's_order": {"agree": 0, "disagree": 0, "too_close_to_tell": 1}, "mean_difference": 0.0, "mean_absolute_difference_as_percent_of_the_mean_size": null, "mean_absolute_difference_in_changes_between_members_as_percent_of_their_mean_size": null}, "r²SCAN+rVV10 against HSE06": {"on_each_member's_sign": {"agree": 0, "disagree": 0, "too_close_to_tell": 2}, "on_each_pair's_order": {"agree": 0, "disagree": 0, "too_close_to_tell": 1}, "mean_difference": 0.0, "mean_absolute_difference_as_percent_of_the_mean_size": null, "mean_absolute_difference_in_changes_between_members_as_percent_of_their_mean_size": null}, "RPBE against HSE06": {"on_each_member's_sign": {"agree": 0, "disagree": 0, "too_close_to_tell": 2}, "on_each_pair's_order": {"agree": 0, "disagree": 0, "too_close_to_tell": 1}, "mean_difference": 0.0, "mean_absolute_difference_as_percent_of_the_mean_size": null, "mean_absolute_difference_in_changes_between_members_as_percent_of_their_mean_size": null}}}, {"quantity": "the reverse barrier, in eV", "methods_and_checks": [{"for": ["0%: a dangling bond on N, backed by three Ga, with GaN"], "about": "Plane-wave PAW DFT, with waves that fade out about a cutoff of 510 eV and end at 561, the one k-point (¼, ¼, ¼) and 0.01 eV of Gaussian smearing. A learned potential proposed each route, and r²SCAN and HSE06 each relaxed its ends and its elastic band, unless a member's note says otherwise. The other hybrids are single points on HSE06's path, and the other functionals on r²SCAN's. Each member has its own lowest route, so the partner atoms can differ, as well as what the series changes. A route has a start and an end. Each is this route's own local minimum, with the reactants or the products side by side, and their lowest form can lie well under it. A site alone was relaxed once from the clean stack's structure, with no search for lower forms. Against 10 measured activation energies of H₂'s reaction with dangling bonds and of the H's loss, with zero-point terms, HSE06 was 0.35 eV off on average (16% of their size). That missed our marks, but beat predicting no change between like cases. The others' mean misses were: HISS 0.36 eV (17%), r²SCAN 0.39 eV (18%). At the Si and Ge of a channel, its barriers counted from H₂ in the gas were on average 0.33 eV too low (21%), and its energies to free an H atom 0.48 eV too high (18%). Some of the measured barriers count from H₂ dissolved in the oxide, which could move that first error by 0.1 eV (6%) either way. Those are all in Si, SiGe, SiC or SiO₂, and no other material's, passivant's or step's energy was checked. On Al₂O₃ on GaN(0001): The disorder of so small a cell leaves a built-in field of about 0.9 V/nm in the film, in HSE06, which shifts its levels with depth. The Al₂O₃ has partly ordered, following the crystal, with its O in five planes, so it is no true glass, though its band edges are taken as the glass's."}, {"for": ["25%: a dangling bond on N, backed by three Ga, with Al₀.₂₅Ga₀.₇₅N"], "about": "Plane-wave PAW DFT, with waves that fade out about a cutoff of 510 eV and end at 561, the one k-point (¼, ¼, ¼) and 0.01 eV of Gaussian smearing. A learned potential proposed each route, and r²SCAN and HSE06 each relaxed its ends and its elastic band, unless a member's note says otherwise. The other hybrids are single points on HSE06's path, and the other functionals on r²SCAN's. Each member has its own lowest route, so the partner atoms can differ, as well as what the series changes. A route has a start and an end. Each is this route's own local minimum, with the reactants or the products side by side, and their lowest form can lie well under it. A site alone was relaxed once from the clean stack's structure, with no search for lower forms. Against 10 measured activation energies of H₂'s reaction with dangling bonds and of the H's loss, with zero-point terms, HSE06 was 0.35 eV off on average (16% of their size). That missed our marks, but beat predicting no change between like cases. The others' mean misses were: HISS 0.36 eV (17%), r²SCAN 0.39 eV (18%). At the Si and Ge of a channel, its barriers counted from H₂ in the gas were on average 0.33 eV too low (21%), and its energies to free an H atom 0.48 eV too high (18%). Some of the measured barriers count from H₂ dissolved in the oxide, which could move that first error by 0.1 eV (6%) either way. Those are all in Si, SiGe, SiC or SiO₂, and no other material's, passivant's or step's energy was checked. On Al₂O₃ on Al₀.₂₅Ga₀.₇₅N(0001): The disorder of so small a cell leaves a built-in field of about 0.6 V/nm in the film, in HSE06, which shifts its levels with depth. The Al₂O₃ has partly ordered, following the crystal, with its O in five planes, so it is no true glass, though its band edges are taken as the glass's."}], "members": [{"member": "0%: a dangling bond on N, backed by three Ga, with GaN", "note": "In HSE06 and r²SCAN the start lies under 0.03 eV below the top, and so is hardly a minimum. In r²SCAN the top is that of the reactants' approach, and H286–H287 breaks between later images, so no rates are given. ", "HSE06": 0.55, "HISS": 0.52, "LC-ωPBE": 0.65, "r²SCAN": 0.48, "r²SCAN+rVV10": 0.5, "RPBE": 0.48}, {"member": "25%: a dangling bond on N, backed by three Ga, with Al₀.₂₅Ga₀.₇₅N", "note": "In HSE06 and r²SCAN the program warned that the band's barrier is doubtful. In HSE06 and r²SCAN no point of the path is higher than its start, which stands for the top. In r²SCAN the start reacted as it relaxed, so it was relaxed again with N1–H286 held apart, at about a learned potential's distance. It is no minimum, and energies that count from it depend on that distance.", "HSE06": 0.57, "HISS": 0.5, "LC-ωPBE": 0.65, "r²SCAN": 0.51, "r²SCAN+rVV10": 0.53, "RPBE": 0.57}], "agreement": {"margin": 0.05, "all methods": {"on_each_member's_sign": {"agree": 2, "disagree": 0}, "on_each_pair's_order": {"agree": 0, "disagree": 0, "too_close_to_tell": 1}}, "HISS against HSE06": {"on_each_member's_sign": {"agree": 2, "disagree": 0}, "on_each_pair's_order": {"agree": 0, "disagree": 0, "too_close_to_tell": 1}, "mean_difference": -0.05, "mean_absolute_difference_as_percent_of_the_mean_size": 8.9, "mean_absolute_difference_in_changes_between_members_as_percent_of_their_mean_size": null}, "LC-ωPBE against HSE06": {"on_each_member's_sign": {"agree": 2, "disagree": 0}, "on_each_pair's_order": {"agree": 0, "disagree": 0, "too_close_to_tell": 1}, "mean_difference": 0.09, "mean_absolute_difference_as_percent_of_the_mean_size": 16.1, "mean_absolute_difference_in_changes_between_members_as_percent_of_their_mean_size": null}, "r²SCAN against HSE06": {"on_each_member's_sign": {"agree": 2, "disagree": 0}, "on_each_pair's_order": {"agree": 0, "disagree": 0, "too_close_to_tell": 1}, "mean_difference": -0.065, "mean_absolute_difference_as_percent_of_the_mean_size": 11.6, "mean_absolute_difference_in_changes_between_members_as_percent_of_their_mean_size": null}, "r²SCAN+rVV10 against HSE06": {"on_each_member's_sign": {"agree": 2, "disagree": 0}, "on_each_pair's_order": {"agree": 0, "disagree": 0, "too_close_to_tell": 1}, "mean_difference": -0.045, "mean_absolute_difference_as_percent_of_the_mean_size": 8.0, "mean_absolute_difference_in_changes_between_members_as_percent_of_their_mean_size": null}, "RPBE against HSE06": {"on_each_member's_sign": {"agree": 2, "disagree": 0}, "on_each_pair's_order": {"agree": 0, "disagree": 0, "too_close_to_tell": 1}, "mean_difference": -0.035, "mean_absolute_difference_as_percent_of_the_mean_size": 6.3, "mean_absolute_difference_in_changes_between_members_as_percent_of_their_mean_size": null}}}, {"quantity": "the reaction energy, in eV", "methods_and_checks": [{"for": ["0%: a dangling bond on N, backed by three Ga, with GaN"], "about": "Plane-wave PAW DFT, with waves that fade out about a cutoff of 510 eV and end at 561, the one k-point (¼, ¼, ¼) and 0.01 eV of Gaussian smearing. A learned potential proposed each route, and r²SCAN and HSE06 each relaxed its ends and its elastic band, unless a member's note says otherwise. The other hybrids are single points on HSE06's path, and the other functionals on r²SCAN's. Each member has its own lowest route, so the partner atoms can differ, as well as what the series changes. A route has a start and an end. Each is this route's own local minimum, with the reactants or the products side by side, and their lowest form can lie well under it. A site alone was relaxed once from the clean stack's structure, with no search for lower forms. Against 10 measured activation energies of H₂'s reaction with dangling bonds and of the H's loss, with zero-point terms, HSE06 was 0.35 eV off on average (16% of their size). That missed our marks, but beat predicting no change between like cases. The others' mean misses were: HISS 0.36 eV (17%), r²SCAN 0.39 eV (18%). At the Si and Ge of a channel, its barriers counted from H₂ in the gas were on average 0.33 eV too low (21%), and its energies to free an H atom 0.48 eV too high (18%). Some of the measured barriers count from H₂ dissolved in the oxide, which could move that first error by 0.1 eV (6%) either way. Those are all in Si, SiGe, SiC or SiO₂, and no other material's, passivant's or step's energy was checked. On Al₂O₃ on GaN(0001): The disorder of so small a cell leaves a built-in field of about 0.9 V/nm in the film, in HSE06, which shifts its levels with depth. The Al₂O₃ has partly ordered, following the crystal, with its O in five planes, so it is no true glass, though its band edges are taken as the glass's."}, {"for": ["25%: a dangling bond on N, backed by three Ga, with Al₀.₂₅Ga₀.₇₅N"], "about": "Plane-wave PAW DFT, with waves that fade out about a cutoff of 510 eV and end at 561, the one k-point (¼, ¼, ¼) and 0.01 eV of Gaussian smearing. A learned potential proposed each route, and r²SCAN and HSE06 each relaxed its ends and its elastic band, unless a member's note says otherwise. The other hybrids are single points on HSE06's path, and the other functionals on r²SCAN's. Each member has its own lowest route, so the partner atoms can differ, as well as what the series changes. A route has a start and an end. Each is this route's own local minimum, with the reactants or the products side by side, and their lowest form can lie well under it. A site alone was relaxed once from the clean stack's structure, with no search for lower forms. Against 10 measured activation energies of H₂'s reaction with dangling bonds and of the H's loss, with zero-point terms, HSE06 was 0.35 eV off on average (16% of their size). That missed our marks, but beat predicting no change between like cases. The others' mean misses were: HISS 0.36 eV (17%), r²SCAN 0.39 eV (18%). At the Si and Ge of a channel, its barriers counted from H₂ in the gas were on average 0.33 eV too low (21%), and its energies to free an H atom 0.48 eV too high (18%). Some of the measured barriers count from H₂ dissolved in the oxide, which could move that first error by 0.1 eV (6%) either way. Those are all in Si, SiGe, SiC or SiO₂, and no other material's, passivant's or step's energy was checked. On Al₂O₃ on Al₀.₂₅Ga₀.₇₅N(0001): The disorder of so small a cell leaves a built-in field of about 0.6 V/nm in the film, in HSE06, which shifts its levels with depth. The Al₂O₃ has partly ordered, following the crystal, with its O in five planes, so it is no true glass, though its band edges are taken as the glass's."}], "members": [{"member": "0%: a dangling bond on N, backed by three Ga, with GaN", "note": "In HSE06 and r²SCAN the start lies under 0.03 eV below the top, and so is hardly a minimum. In r²SCAN the top is that of the reactants' approach, and H286–H287 breaks between later images, so no rates are given. ", "HSE06": -0.55, "HISS": -0.49, "LC-ωPBE": -0.63, "r²SCAN": -0.48, "r²SCAN+rVV10": -0.5, "RPBE": -0.48}, {"member": "25%: a dangling bond on N, backed by three Ga, with Al₀.₂₅Ga₀.₇₅N", "note": "In HSE06 and r²SCAN the program warned that the band's barrier is doubtful. In HSE06 and r²SCAN no point of the path is higher than its start, which stands for the top. In r²SCAN the start reacted as it relaxed, so it was relaxed again with N1–H286 held apart, at about a learned potential's distance. It is no minimum, and energies that count from it depend on that distance.", "HSE06": -0.57, "HISS": -0.5, "LC-ωPBE": -0.65, "r²SCAN": -0.51, "r²SCAN+rVV10": -0.53, "RPBE": -0.57}], "agreement": {"margin": 0.05, "all methods": {"on_each_member's_sign": {"agree": 2, "disagree": 0}, "on_each_pair's_order": {"agree": 0, "disagree": 0, "too_close_to_tell": 1}}, "HISS against HSE06": {"on_each_member's_sign": {"agree": 2, "disagree": 0}, "on_each_pair's_order": {"agree": 0, "disagree": 0, "too_close_to_tell": 1}, "mean_difference": 0.065, "mean_absolute_difference_as_percent_of_the_mean_size": 11.6, "mean_absolute_difference_in_changes_between_members_as_percent_of_their_mean_size": null}, "LC-ωPBE against HSE06": {"on_each_member's_sign": {"agree": 2, "disagree": 0}, "on_each_pair's_order": {"agree": 0, "disagree": 0, "too_close_to_tell": 1}, "mean_difference": -0.08, "mean_absolute_difference_as_percent_of_the_mean_size": 14.3, "mean_absolute_difference_in_changes_between_members_as_percent_of_their_mean_size": null}, "r²SCAN against HSE06": {"on_each_member's_sign": {"agree": 2, "disagree": 0}, "on_each_pair's_order": {"agree": 0, "disagree": 0, "too_close_to_tell": 1}, "mean_difference": 0.065, "mean_absolute_difference_as_percent_of_the_mean_size": 11.6, "mean_absolute_difference_in_changes_between_members_as_percent_of_their_mean_size": null}, "r²SCAN+rVV10 against HSE06": {"on_each_member's_sign": {"agree": 2, "disagree": 0}, "on_each_pair's_order": {"agree": 0, "disagree": 0, "too_close_to_tell": 1}, "mean_difference": 0.045, "mean_absolute_difference_as_percent_of_the_mean_size": 8.0, "mean_absolute_difference_in_changes_between_members_as_percent_of_their_mean_size": null}, "RPBE against HSE06": {"on_each_member's_sign": {"agree": 2, "disagree": 0}, "on_each_pair's_order": {"agree": 0, "disagree": 0, "too_close_to_tell": 1}, "mean_difference": 0.035, "mean_absolute_difference_as_percent_of_the_mean_size": 6.3, "mean_absolute_difference_in_changes_between_members_as_percent_of_their_mean_size": null}}}, {"quantity": "the top's height over the separated reactants, with the site neutral, any molecule in the gas and any carrier at the band edge of the material that each member names, in eV", "methods_and_checks": [{"for": ["0%: a dangling bond on N, backed by three Ga, with GaN"], "about": "Plane-wave PAW DFT, with waves that fade out about a cutoff of 510 eV and end at 561, the one k-point (¼, ¼, ¼) and 0.01 eV of Gaussian smearing. A learned potential proposed each route, and r²SCAN and HSE06 each relaxed its ends and its elastic band, unless a member's note says otherwise. The other hybrids are single points on HSE06's path, and the other functionals on r²SCAN's. Each member has its own lowest route, so the partner atoms can differ, as well as what the series changes. A route has a start and an end. Each is this route's own local minimum, with the reactants or the products side by side, and their lowest form can lie well under it. A site alone was relaxed once from the clean stack's structure, with no search for lower forms. Against 10 measured activation energies of H₂'s reaction with dangling bonds and of the H's loss, with zero-point terms, HSE06 was 0.35 eV off on average (16% of their size). That missed our marks, but beat predicting no change between like cases. The others' mean misses were: HISS 0.36 eV (17%), r²SCAN 0.39 eV (18%). At the Si and Ge of a channel, its barriers counted from H₂ in the gas were on average 0.33 eV too low (21%), and its energies to free an H atom 0.48 eV too high (18%). Some of the measured barriers count from H₂ dissolved in the oxide, which could move that first error by 0.1 eV (6%) either way. Those are all in Si, SiGe, SiC or SiO₂, and no other material's, passivant's or step's energy was checked. On Al₂O₃ on GaN(0001): The disorder of so small a cell leaves a built-in field of about 0.9 V/nm in the film, in HSE06, which shifts its levels with depth. The Al₂O₃ has partly ordered, following the crystal, with its O in five planes, so it is no true glass, though its band edges are taken as the glass's."}, {"for": ["25%: a dangling bond on N, backed by three Ga, with Al₀.₂₅Ga₀.₇₅N"], "about": "Plane-wave PAW DFT, with waves that fade out about a cutoff of 510 eV and end at 561, the one k-point (¼, ¼, ¼) and 0.01 eV of Gaussian smearing. A learned potential proposed each route, and r²SCAN and HSE06 each relaxed its ends and its elastic band, unless a member's note says otherwise. The other hybrids are single points on HSE06's path, and the other functionals on r²SCAN's. Each member has its own lowest route, so the partner atoms can differ, as well as what the series changes. A route has a start and an end. Each is this route's own local minimum, with the reactants or the products side by side, and their lowest form can lie well under it. A site alone was relaxed once from the clean stack's structure, with no search for lower forms. Against 10 measured activation energies of H₂'s reaction with dangling bonds and of the H's loss, with zero-point terms, HSE06 was 0.35 eV off on average (16% of their size). That missed our marks, but beat predicting no change between like cases. The others' mean misses were: HISS 0.36 eV (17%), r²SCAN 0.39 eV (18%). At the Si and Ge of a channel, its barriers counted from H₂ in the gas were on average 0.33 eV too low (21%), and its energies to free an H atom 0.48 eV too high (18%). Some of the measured barriers count from H₂ dissolved in the oxide, which could move that first error by 0.1 eV (6%) either way. Those are all in Si, SiGe, SiC or SiO₂, and no other material's, passivant's or step's energy was checked. On Al₂O₃ on Al₀.₂₅Ga₀.₇₅N(0001): The disorder of so small a cell leaves a built-in field of about 0.6 V/nm in the film, in HSE06, which shifts its levels with depth. The Al₂O₃ has partly ordered, following the crystal, with its O in five planes, so it is no true glass, though its band edges are taken as the glass's."}], "members": [{"member": "0%: a dangling bond on N, backed by three Ga, with GaN", "note": "In HSE06 and r²SCAN the start lies under 0.03 eV below the top, and so is hardly a minimum. In r²SCAN the top is that of the reactants' approach, and H286–H287 breaks between later images, so no rates are given. ", "HSE06": 0.56, "HISS": 0.52, "LC-ωPBE": 0.57, "r²SCAN": 0.48, "r²SCAN+rVV10": 0.35, "RPBE": 0.9}, {"member": "25%: a dangling bond on N, backed by three Ga, with Al₀.₂₅Ga₀.₇₅N", "note": "In HSE06 and r²SCAN the program warned that the band's barrier is doubtful. In HSE06 and r²SCAN no point of the path is higher than its start, which stands for the top. In r²SCAN the start reacted as it relaxed, so it was relaxed again with N1–H286 held apart, at about a learned potential's distance. It is no minimum, and energies that count from it depend on that distance.", "HSE06": 0.58, "HISS": 0.52, "LC-ωPBE": 0.58, "r²SCAN": 0.51, "r²SCAN+rVV10": 0.38, "RPBE": 0.97}], "agreement": {"margin": 0.05, "all methods": {"on_each_member's_sign": {"agree": 2, "disagree": 0}, "on_each_pair's_order": {"agree": 0, "disagree": 0, "too_close_to_tell": 1}}, "HISS against HSE06": {"on_each_member's_sign": {"agree": 2, "disagree": 0}, "on_each_pair's_order": {"agree": 0, "disagree": 0, "too_close_to_tell": 1}, "mean_difference": -0.05, "mean_absolute_difference_as_percent_of_the_mean_size": 8.8, "mean_absolute_difference_in_changes_between_members_as_percent_of_their_mean_size": null}, "LC-ωPBE against HSE06": {"on_each_member's_sign": {"agree": 2, "disagree": 0}, "on_each_pair's_order": {"agree": 0, "disagree": 0, "too_close_to_tell": 1}, "mean_difference": 0.005, "mean_absolute_difference_as_percent_of_the_mean_size": 0.9, "mean_absolute_difference_in_changes_between_members_as_percent_of_their_mean_size": null}, "r²SCAN against HSE06": {"on_each_member's_sign": {"agree": 2, "disagree": 0}, "on_each_pair's_order": {"agree": 0, "disagree": 0, "too_close_to_tell": 1}, "mean_difference": -0.075, "mean_absolute_difference_as_percent_of_the_mean_size": 13.2, "mean_absolute_difference_in_changes_between_members_as_percent_of_their_mean_size": null}, "r²SCAN+rVV10 against HSE06": {"on_each_member's_sign": {"agree": 2, "disagree": 0}, "on_each_pair's_order": {"agree": 0, "disagree": 0, "too_close_to_tell": 1}, "mean_difference": -0.205, "mean_absolute_difference_as_percent_of_the_mean_size": 36.0, "mean_absolute_difference_in_changes_between_members_as_percent_of_their_mean_size": null}, "RPBE against HSE06": {"on_each_member's_sign": {"agree": 2, "disagree": 0}, "on_each_pair's_order": {"agree": 0, "disagree": 0, "too_close_to_tell": 1}, "mean_difference": 0.365, "mean_absolute_difference_as_percent_of_the_mean_size": 64.0, "mean_absolute_difference_in_changes_between_members_as_percent_of_their_mean_size": null}}}, {"quantity": "the reaction energy between the separated reactants and products, in eV", "methods_and_checks": [{"for": ["0%: a dangling bond on N, backed by three Ga, with GaN"], "about": "Plane-wave PAW DFT, with waves that fade out about a cutoff of 510 eV and end at 561, the one k-point (¼, ¼, ¼) and 0.01 eV of Gaussian smearing. A learned potential proposed each route, and r²SCAN and HSE06 each relaxed its ends and its elastic band, unless a member's note says otherwise. The other hybrids are single points on HSE06's path, and the other functionals on r²SCAN's. Each member has its own lowest route, so the partner atoms can differ, as well as what the series changes. A route has a start and an end. Each is this route's own local minimum, with the reactants or the products side by side, and their lowest form can lie well under it. A site alone was relaxed once from the clean stack's structure, with no search for lower forms. Against 10 measured activation energies of H₂'s reaction with dangling bonds and of the H's loss, with zero-point terms, HSE06 was 0.35 eV off on average (16% of their size). That missed our marks, but beat predicting no change between like cases. The others' mean misses were: HISS 0.36 eV (17%), r²SCAN 0.39 eV (18%). At the Si and Ge of a channel, its barriers counted from H₂ in the gas were on average 0.33 eV too low (21%), and its energies to free an H atom 0.48 eV too high (18%). Some of the measured barriers count from H₂ dissolved in the oxide, which could move that first error by 0.1 eV (6%) either way. Those are all in Si, SiGe, SiC or SiO₂, and no other material's, passivant's or step's energy was checked. On Al₂O₃ on GaN(0001): The disorder of so small a cell leaves a built-in field of about 0.9 V/nm in the film, in HSE06, which shifts its levels with depth. The Al₂O₃ has partly ordered, following the crystal, with its O in five planes, so it is no true glass, though its band edges are taken as the glass's."}, {"for": ["25%: a dangling bond on N, backed by three Ga, with Al₀.₂₅Ga₀.₇₅N"], "about": "Plane-wave PAW DFT, with waves that fade out about a cutoff of 510 eV and end at 561, the one k-point (¼, ¼, ¼) and 0.01 eV of Gaussian smearing. A learned potential proposed each route, and r²SCAN and HSE06 each relaxed its ends and its elastic band, unless a member's note says otherwise. The other hybrids are single points on HSE06's path, and the other functionals on r²SCAN's. Each member has its own lowest route, so the partner atoms can differ, as well as what the series changes. A route has a start and an end. Each is this route's own local minimum, with the reactants or the products side by side, and their lowest form can lie well under it. A site alone was relaxed once from the clean stack's structure, with no search for lower forms. Against 10 measured activation energies of H₂'s reaction with dangling bonds and of the H's loss, with zero-point terms, HSE06 was 0.35 eV off on average (16% of their size). That missed our marks, but beat predicting no change between like cases. The others' mean misses were: HISS 0.36 eV (17%), r²SCAN 0.39 eV (18%). At the Si and Ge of a channel, its barriers counted from H₂ in the gas were on average 0.33 eV too low (21%), and its energies to free an H atom 0.48 eV too high (18%). Some of the measured barriers count from H₂ dissolved in the oxide, which could move that first error by 0.1 eV (6%) either way. Those are all in Si, SiGe, SiC or SiO₂, and no other material's, passivant's or step's energy was checked. On Al₂O₃ on Al₀.₂₅Ga₀.₇₅N(0001): The disorder of so small a cell leaves a built-in field of about 0.6 V/nm in the film, in HSE06, which shifts its levels with depth. The Al₂O₃ has partly ordered, following the crystal, with its O in five planes, so it is no true glass, though its band edges are taken as the glass's."}], "members": [{"member": "0%: a dangling bond on N, backed by three Ga, with GaN", "note": "In HSE06 and r²SCAN the start lies under 0.03 eV below the top, and so is hardly a minimum. In r²SCAN the top is that of the reactants' approach, and H286–H287 breaks between later images, so no rates are given. ", "HSE06": -0.28, "HISS": -0.3, "LC-ωPBE": -0.36, "r²SCAN": -0.08, "r²SCAN+rVV10": -0.14, "RPBE": 0.01}, {"member": "25%: a dangling bond on N, backed by three Ga, with Al₀.₂₅Ga₀.₇₅N", "note": "In HSE06 and r²SCAN the program warned that the band's barrier is doubtful. In HSE06 and r²SCAN no point of the path is higher than its start, which stands for the top. In r²SCAN the start reacted as it relaxed, so it was relaxed again with N1–H286 held apart, at about a learned potential's distance. It is no minimum, and energies that count from it depend on that distance.", "HSE06": -0.29, "HISS": -0.3, "LC-ωPBE": -0.37, "r²SCAN": -0.1, "r²SCAN+rVV10": -0.15, "RPBE": -0.01}], "agreement": {"margin": 0.05, "all methods": {"on_each_member's_sign": {"agree": 0, "disagree": 0, "too_close_to_tell": 2}, "on_each_pair's_order": {"agree": 0, "disagree": 0, "too_close_to_tell": 1}}, "HISS against HSE06": {"on_each_member's_sign": {"agree": 2, "disagree": 0}, "on_each_pair's_order": {"agree": 0, "disagree": 0, "too_close_to_tell": 1}, "mean_difference": -0.015, "mean_absolute_difference_as_percent_of_the_mean_size": 5.3, "mean_absolute_difference_in_changes_between_members_as_percent_of_their_mean_size": null}, "LC-ωPBE against HSE06": {"on_each_member's_sign": {"agree": 2, "disagree": 0}, "on_each_pair's_order": {"agree": 0, "disagree": 0, "too_close_to_tell": 1}, "mean_difference": -0.08, "mean_absolute_difference_as_percent_of_the_mean_size": 28.1, "mean_absolute_difference_in_changes_between_members_as_percent_of_their_mean_size": null}, "r²SCAN against HSE06": {"on_each_member's_sign": {"agree": 2, "disagree": 0}, "on_each_pair's_order": {"agree": 0, "disagree": 0, "too_close_to_tell": 1}, "mean_difference": 0.195, "mean_absolute_difference_as_percent_of_the_mean_size": 68.4, "mean_absolute_difference_in_changes_between_members_as_percent_of_their_mean_size": null}, "r²SCAN+rVV10 against HSE06": {"on_each_member's_sign": {"agree": 2, "disagree": 0}, "on_each_pair's_order": {"agree": 0, "disagree": 0, "too_close_to_tell": 1}, "mean_difference": 0.14, "mean_absolute_difference_as_percent_of_the_mean_size": 49.1, "mean_absolute_difference_in_changes_between_members_as_percent_of_their_mean_size": null}, "RPBE against HSE06": {"on_each_member's_sign": {"agree": 0, "disagree": 0, "too_close_to_tell": 2}, "on_each_pair's_order": {"agree": 0, "disagree": 0, "too_close_to_tell": 1}, "mean_difference": 0.285, "mean_absolute_difference_as_percent_of_the_mean_size": 100.0, "mean_absolute_difference_in_changes_between_members_as_percent_of_their_mean_size": null}}}]}